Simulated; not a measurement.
{"material": "amorphous Ge₂₉Si₂₁Te₄₂Se₈", "nominal_atomic_percent": {"Ge": 29.0, "Se": 8.0, "Si": 21.0, "Te": 42.0}, "how_its_cells_were_made": "A learned potential (a NEP) cooled 6 melts of about 100 atoms (starting temperature 1200 K) at 0.7 K/ps, under 0.3 GPa, and another, PET-MAD, annealed them. VASP, in r²SCAN+rVV10 without spin, then relaxed each glass's atoms and volume at 0 K. The melts were cooled under a load, which was chosen to bring six trial glasses near their measured densities. So fast a quench leaves more disorder than a real glass has, and the composition may really crystallise or unmix.", "cell": "Number 5 of 6. One cell's values scatter about the glass's.", "atoms_in_the_cell": {"Ge": 29, "Se": 8, "Si": 21, "Te": 42}, "structure": {"method": "A learned potential's quench, last relaxed in r²SCAN+rVV10 by our DFT code.", "cubic_cell_side_angstrom": 14.54, "positions_angstrom": {"Ge": [[6.34, 13.56, 13.53], [10.71, 11.67, 13.8], [8.07, 7.5, 2.02], [6.51, 4.14, 4.57], [11.66, 12.0, 3.14], [2.3, 3.9, 3.82], [4.28, 13.67, 3.44], [1.57, 4.69, 13.49], [13.54, 0.37, 4.18], [3.16, 6.26, 4.79], [4.17, 0.91, 5.11], [0.23, 12.4, 0.32], [12.96, 7.19, 8.05], [2.08, 4.57, 10.97], [4.96, 6.54, 0.86], [3.77, 2.19, 12.72], [9.96, 0.41, 1.12], [4.66, 2.82, 3.67], [11.42, 5.62, 13.72], [13.6, 9.51, 1.91], [6.89, 7.65, 6.0], [6.62, 8.55, 3.7], [0.7, 9.22, 11.52], [7.41, 3.51, 0.85], [14.29, 4.32, 3.22], [14.0, 4.71, 11.01], [7.92, 5.11, 2.7], [5.77, 1.83, 1.65], [13.96, 10.32, 6.4]], "Se": [[8.52, 13.23, 7.22], [13.24, 6.78, 12.2], [8.05, 2.86, 5.92], [10.59, 8.09, 13.98], [14.31, 1.5, 8.8], [3.97, 7.78, 13.48], [10.64, 1.65, 8.03], [8.75, 0.29, 10.77]], "Si": [[4.7, 0.63, 14.38], [8.05, 13.5, 0.74], [7.44, 9.71, 12.87], [10.53, 6.59, 4.83], [5.17, 0.5, 7.27], [6.25, 12.96, 7.59], [5.02, 1.4, 10.75], [13.04, 13.68, 6.36], [0.26, 2.69, 13.77], [6.92, 2.01, 7.75], [12.43, 0.24, 8.35], [14.0, 3.35, 7.51], [5.66, 11.25, 6.07], [14.46, 11.99, 9.58], [6.58, 14.18, 11.16], [0.34, 6.66, 13.96], [1.79, 8.48, 13.62], [0.88, 6.81, 8.06], [8.67, 0.58, 8.51], [8.38, 7.93, 14.17], [7.81, 6.3, 12.59]], "Te": [[10.66, 0.0, 3.66], [1.87, 8.16, 6.14], [1.65, 10.05, 1.08], [13.99, 2.15, 1.57], [12.98, 6.97, 5.32], [3.34, 0.73, 8.97], [2.85, 14.15, 1.27], [9.0, 11.22, 1.21], [9.58, 2.61, 14.31], [11.79, 14.05, 14.09], [5.41, 11.09, 13.69], [12.71, 2.89, 12.35], [11.54, 11.63, 5.89], [14.4, 12.39, 3.11], [6.79, 8.01, 11.03], [12.34, 4.66, 8.91], [1.89, 11.58, 11.07], [6.26, 3.42, 9.75], [6.92, 14.25, 2.95], [5.57, 9.24, 7.59], [13.63, 6.74, 1.56], [3.15, 4.47, 1.05], [9.23, 11.14, 11.73], [1.67, 1.41, 5.27], [13.03, 10.4, 13.89], [10.27, 8.42, 3.14], [6.09, 4.57, 13.35], [0.74, 12.73, 7.25], [3.52, 11.55, 4.74], [13.18, 9.9, 9.01], [12.86, 2.99, 5.34], [10.28, 4.42, 3.51], [7.55, 10.9, 4.45], [4.1, 8.17, 3.1], [9.72, 5.02, 11.64], [1.45, 0.78, 12.61], [5.27, 5.6, 6.4], [5.87, 12.06, 9.94], [12.54, 13.44, 10.47], [2.29, 7.25, 10.2], [1.71, 4.47, 7.46], [9.21, 6.96, 6.98]]}}, "density": {"method": "The volume that VASP's r²SCAN+rVV10 gave after the learned potential's quench.", "known_error": "It was about 4% under the measured density in 32 chalcogenide glasses and films.", "g_per_cm3": 4.69}, "thermal_conductivity": {"method": "Calculated by the harmonic theory of Allen and Feldman, in r²SCAN+rVV10 without spin, by our plane-wave PAW DFT code. That relaxed the cell's atoms again at its volume, to 0.003 eV/Å, and found its force constants by perturbation theory, at 300 eV and Γ. They were interpolated to 4×4×4 wavevectors, with the long-ranged forces of the Born charges. A mode's diffusivity sums its couplings to the others by the heat flux, and we gave that sum's delta function a Gaussian's standard deviation of 0.39 meV, which is four spacings of the lower half of the modes. The modes have Bose–Einstein statistics, and the structure is frozen at every temperature. Anharmonicity, the long free paths of sound waves, any electrons' heat and a film's interfaces are left out.", "known_error": "It usually reads low, and it failed its check on changes. For about 35 chalcogenide glasses and films at room temperature, it gave a median of about 0.75 of the measured value, and 0.6 to 1.15 for eight in ten. Most bulk selenides read about 0.7, as did Ge₂Sb₂Te₅, the best-measured film, while one laboratory's films and two Te-rich glasses mostly read high. It followed the changes among bulk Ge–Ga–Se glasses, but among like tellurides it did worse than assuming none. Other temperatures are unchecked, and many such glasses soften or crystallise below 600 K.", "at_300_k_w_per_m_k": 0.144, "along_x_y_and_z_at_300_k_w_per_m_k": [0.128, 0.164, 0.14], "by_temperature_w_per_m_k": {"100 K": 0.131, "150 K": 0.138, "200 K": 0.141, "250 K": 0.143, "300 K": 0.144, "400 K": 0.145, "500 K": 0.145, "600 K": 0.146}}, "dielectric_response": {"method": "Perturbation theory in r²SCAN+rVV10 by our DFT code, on one shifted k-point, with the ions' part from the harmonic modes at Γ. One soft mode can dominate that part in a cell.", "known_error": "These weren't checked against measurements, and defect levels in a quenched cell's gap can inflate them. In 99 chalcogenide cells the electronic constant was a median 6% above that of a method in VASP, and the static one 9%. In this cell, the program warned that the k-points may be too few for this response.", "electronic_dielectric_constant": 13.4, "static_dielectric_constant": 20.3, "mean_born_charges_e": {"Ge": 1.52, "Se": -1.74, "Si": 1.48, "Te": -1.46}}, "run_times": ["r²SCAN+rVV10 relaxation, perturbation theory with a field and Allen–Feldman sums in our DFT code (100 atoms): 1,047 s on 16 vCPUs (AMD EPYC)."]}